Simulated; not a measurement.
{"formula": "Mn2Al3Si3O11(OH)3", "space_group": "P2_1/m", "property": "relaxed structure and ground state", "method": {"name": "SCAN", "program": "VASP 6.6.1", "in_general": "The crystal is relaxed with density functional theory in VASP, a plane-wave PAW code, using SCAN, a meta-GGA functional, with spin. DFT starts from a learned potential's guess (PET-MAD or PET-OMat) where that lies near the starting structure, and from the starting structure too where the guess goes far. A few collinear magnetic orders are tried wherever a moment survives, and the relaxation keeps the starting symmetry unless such an order lowers it. All this is at 0 K, for perfectly ordered crystals, without zero-point energy, spin–orbit coupling, a Hubbard U or long-range dispersion forces. VASP gives the energies, forces and stresses, and our own optimiser moves the atoms and the cell, with the stress corrected for the finite cutoff.", "caveats": ["This is ideal sursassite. The mineral also holds some Ca, Mg and Fe."]}, "values": {"volume_Å3_per_atom": 9.02, "density_g_per_cm3": 3.7, "formation_energy_eV_per_atom": -2.624, "band_gap_eV": 3.52, "least_direct_gap_eV": 3.52, "magnetic_order": "antiferromagnetic", "net_spin_moment_μB_per_formula_unit": 0.0, "largest_atomic_spin_moment_μB": 4.24}, "structure": {"cell": {"a": 8.625, "b": 5.733, "c": 9.657, "beta": 109.17}, "sites": [["Mn", "2e", 0.2472, 0.25, 0.3274], ["Mn", "2e", 0.3347, 0.25, 0.6881], ["Al", "2a", 0, 0, 0], ["Al", "2b", 0.5, 0, 0], ["Al", "2c", 0, 0, 0.5], ["H", "2e", 0.0547, 0.25, 0.7329], ["H", "2e", 0.2084, 0.25, 0.9683], ["H", "2e", 0.4473, 0.25, 0.1767], ["Si", "2e", 0.6564, 0.25, 0.4882], ["Si", "2e", 0.7064, 0.25, 0.8057], ["Si", "2e", 0.8073, 0.25, 0.1943], ["O", "2e", 0.0598, 0.25, 0.6313], ["O", "2e", 0.0881, 0.25, 0.9237], ["O", "2e", 0.4122, 0.25, 0.0672], ["O", "2e", 0.4934, 0.25, 0.3505], ["O", "2e", 0.5713, 0.25, 0.893], ["O", "2e", 0.5901, 0.25, 0.6318], ["O", "2e", 0.9127, 0.25, 0.0821], ["O", "2e", 0.9496, 0.25, 0.3605], ["O", "4f", 0.1853, 0.5159, 0.1683], ["O", "4f", 0.2282, 0.5132, 0.4999], ["O", "4f", 0.3087, 0.5218, 0.8323]], "relaxed_in": "SCAN", "starting_structure": "a measured one from the Crystallography Open Database", "before_relaxation": {"space_group": "P2_1/m", "cell": {"a": 8.709, "b": 5.794, "c": 9.779, "beta": 108.95}, "sites": [["Mn", "2e", 0.2283, 0.25, 0.3252], ["Mn", "2e", 0.33, 0.25, 0.6869], ["Al", "2a", 0, 0, 0], ["Al", "2b", 0.5, 0, 0], ["Al", "2c", 0, 0, 0.5], ["H", "2e", 0.06, 0.25, 0.731], ["H", "2e", 0.2068, 0.25, 0.966], ["H", "2e", 0.44, 0.25, 0.176], ["Si", "2e", 0.6545, 0.25, 0.4941], ["Si", "2e", 0.7065, 0.25, 0.8067], ["Si", "2e", 0.8072, 0.25, 0.1917], ["O", "2e", 0.0627, 0.25, 0.631], ["O", "2e", 0.0879, 0.25, 0.9272], ["O", "2e", 0.4152, 0.25, 0.0706], ["O", "2e", 0.4888, 0.25, 0.3565], ["O", "2e", 0.5714, 0.25, 0.8935], ["O", "2e", 0.5893, 0.25, 0.6366], ["O", "2e", 0.9141, 0.25, 0.0807], ["O", "2e", 0.9487, 0.25, 0.3515], ["O", "4f", 0.1858, 0.5177, 0.1668], ["O", "4f", 0.2399, 0.5132, 0.4995], ["O", "4f", 0.3093, 0.5246, 0.837]]}}, "measured": ["The calculation began from the structure of COD 9013690 (Nagashima et al., American Mineralogist, 2009, doi:10.2138/am.2009.3223)."], "notes_on_the_results": {"notes": ["Relaxed Mn₂Al₃Si₃O₁₁(OH)₃: space group P2_1/m, 50 atoms in the primitive cell, 9.02 Å³ per atom, 3.70 g/cm³", "Neighbours: Mn1 has 6 O (5 at 2.06 to 2.29 and 1 at 2.69 Å) [MnO₆ octahedron, uneven bonds, angles 67 to 104°; 3 more O at 3.07 to 3.16 Å]. Mn2 has 7 O at 2.15 to 2.44 Å. Al1 and Al2 have 6 O at 1.84 to 1.98 Å [AlO₆ octahedron, angles 82 to 98°]. Al3 has 6 O (2 at 1.87, 2 at 1.92 and 2 at 1.97 Å) [AlO₆ octahedron, angles 81 to 99°]. H1 has 1 O at 1.00 Å, and faces 1 O at 1.77 Å (O–H···O 169°). H2 and H3 have 1 O at 0.98 to 1.00 Å, and face 1 O at 1.59 to 1.70 Å (O–H···O 172 to 177°). Si1, Si2 and Si3 have 4 O at 1.59 to 1.67 Å [SiO₄ tetrahedron, angles 103 to 114°]. O1 has 1 H at 1.00 Å, 2 Al at 1.87 Å (Al–O–Al 100°) and 1 Mn at 2.25 Å. O2 and O3 have 1 H at 0.98 to 1.00 Å and 2 Al at 1.84 to 1.88 Å (Al–O–Al 99 to 103°). O4 has 1 Si at 1.59 Å and 1 Mn at 2.06 Å (Si–O–Mn 134°). O5 has 1 Si at 1.65 Å, 2 Al at 1.98 Å and 1 Mn at 2.33 Å. O6 has 2 Si at 1.65 and 1.66 Å (126° apart) and 1 Mn at 2.44 Å. O7 has 1 Si at 1.63 Å and 2 Al at 1.91 Å. O8 has 1 Si at 1.67 Å, 2 Al at 1.92 Å and 1 Mn at 2.69 Å. O9 and O11 have 1 Si at 1.61 to 1.62 Å, 1 Al at 1.87 to 1.90 Å (Si–O–Al 118 to 121°) and 1 Mn at 2.10 to 2.15 Å. O10 has 1 Si at 1.66 Å, 1 Al at 1.97 Å (Si–O–Al 127°) and 2 Mn at 2.29 and 2.31 Å. The shortest Al–Al distance is 2.87 Å, Si–Si 2.95 Å, Al–Si 2.98 Å, Mn–Si 3.03 Å, Mn–Al 3.20 Å and Mn–Mn 3.31 Å.", "Formation energy: −2.624 eV per atom, from antiferromagnetic δ-Mn (space group Im-3m, not its usual form), fcc Al (space group Fm-3m), H₂ molecules, Si (space group Fd-3m) and O₂ molecules.", "Magnetism: antiferromagnetic, with no net moment. Spins are opposed in all of the Mn1–Mn2 pairs at 3.31 Å and in none at 4.65 Å. The spins form alternating (001) layers, 3.3 to 5.8 Å apart. The moments within atomic spheres, whose radii are about 0.4 of each atom's shortest bond and so grow with it, are Mn1 ±4.13, Mn2 ±4.24, O4 ±0.04, O11 ±0.03 μB. A doubled cell would be over our limit of 80 atoms, so spins that are one cell apart were parallel in every start.", "This is the lowest state found from four collinear starts. On the structure relaxed from parallel spins, rougher runs with fewer k-points give the states these energies in meV per Mn, by the share of Mn1–Mn2 pairs that are opposed: this order (all at 3.31 Å and none at 4.65 Å), −5.0; all at 3.31 Å and all at 4.65 Å, −3.8; none at 3.31 Å and all at 4.65 Å, −2.4; parallel, 0. With the full k-points, and relaxed only where that promised a gain, this state lies 4.9 meV per Mn below parallel spins. Relaxing this order promised next to no gain, so its structure is the one to which the parallel start relaxed.", "Band gap (SCAN): 3.52 eV, direct, at Γ. The valence bands are as high at the zone-boundary point k = (0.5, 0, 0), to within 0.01 eV. Here k is in the reciprocal axes of the conventional cell."]}, "run_times": {"this_calculation": ["The learned potential PET-OMat, first guess at the structure, which DFT may not use (50 atoms): 17 s on 4 vCPUs (AMD EPYC).", "VASP, SCAN single point, 8 runs (50 atoms, spin-polarised): from 5.5 min (12 k-points, light settings) to 34 min (48 k-points) on 16 vCPUs, summing to 2.1 h.", "The learned potential PET-OMat, finite-difference Hessian to precondition DFT's relaxation (50 atoms): 29 s on 4 vCPUs (AMD EPYC).", "VASP, SCAN relaxation (50 atoms, 12 k-points, spin-polarised, 3 steps): 21 min on 32 vCPUs (AMD EPYC).", "VASP, SCAN single point with band energies (50 atoms, 48 k-points, bands at 81 k-points, spin-polarised): 87 min on 32 vCPUs (AMD EPYC).", "Together these used 91 vCPU-hours."]}}